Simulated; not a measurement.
{"formula": "RhPTe", "space_group": "P2_13", "property": "band gap", "method": {"name": "HSE06, without phonons or spin–orbit coupling, but for the values that name the coupling", "program": "dft", "known_error": "In our tests on 13 compounds of Ru, Rh or Os without moments, to which it gave under 2.3 eV, HSE06's gap was always wider than the measured one, by 0.35 eV on average."}, "notes": ["HSE06's band edges were sought on its k-mesh, at points where the ground state's bands lie at or near their edges, and where its own levels pointed to a narrower gap. So a place that symmetry doesn't fix is usually taken from those bands, and is only rough.", "The change that spin–orbit coupling makes to the gap is from HSE06 made self-consistent with it.", "Coordinates of k are in the reciprocal axes of the conventional cell."], "structure": {"cell": {"a": 6.065}, "sites": [["Rh", "4a", 0.0192, 0.0192, 0.0192], ["P", "4a", 0.6185, 0.6185, 0.6185], ["Te", "4a", 0.3796, 0.3796, 0.3796]], "relaxed_in": "r²SCAN", "starting_structure": "a calculated one from the Alexandria database"}, "values": {"band_gap_eV": 1.26, "gap_type": "indirect", "valence_top_at": "near k = (0.37, 0.37, 0)", "conduction_bottom_at": "near k = (0.14, 0.11, 0.01)", "least_direct_gap_eV": 1.68, "least_direct_gap_at": "near k = (0.31, 0.28, 0)", "band_gap_with_spin_orbit_eV": 1.16, "least_direct_gap_with_spin_orbit_eV": 1.58}, "ground_state": {"method": "r²SCAN", "program": "dft", "energy_above_hull_meV_per_atom": 27, "band_gap_eV": 0.89, "band_gap_with_spin_orbit_eV": 0.8, "magnetic_order": "none"}, "notes_on_the_results": {"notes": ["The remaining notes are on the crystal's structure and ground state.", "The crystal lies 27 meV per atom above another structure of this formula, one from Alexandria in space group Pbca."]}, "run_times": {"this_property": ["HSE06 single point with band energies, 2 runs (12 atoms): 19 s (3×3×3 k-mesh, bands at 3 k-points) and 46 s (5×5×5 k-mesh, bands at 6 k-points) on 16 vCPUs (AMD EPYC).", "HSE06 single point (12 atoms, 5×5×5 k-mesh): 26 s on 16 vCPUs (AMD EPYC).", "HSE06+SOC single point with band energies (12 atoms, 3×3×3 k-mesh, bands at 3 k-points): 2.2 min on 16 vCPUs (AMD EPYC).", "Together these used 60 vCPU-minutes."]}}